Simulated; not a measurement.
{"formula": "C10H7Cu3I2N2S", "space_group": "C2/m", "property": "band gap", "method": {"name": "HSE06, without phonons or spin–orbit coupling, but for the values that name the coupling", "program": "dft", "known_error": "In our tests on 80 compounds of Cu or Ag, HSE06 missed the measured gap by 0.35 eV on average, and was usually too narrow."}, "notes": ["HSE06's band edges were sought on its k-mesh, at points where the ground state's bands lie at or near their edges, and where its own levels pointed to a narrower gap. So a place that symmetry doesn't fix is usually taken from those bands, and is only rough.", "The change that spin–orbit coupling makes to the gap is from HSE06 made self-consistent with it.", "Coordinates of k are in the reciprocal axes of the conventional cell.", "The remaining notes are on the crystal's structure and ground state.", "r²SCAN binds monovalent Cu in halides too weakly against divalent Cu and the metal, by 0.3 to 0.5 eV for each Cu atom in our tests against measurement. So it makes the real CuCl, CuBr and CuI unstable, and halides with less Cu too stable."], "structure": {"cell": {"a": 12.186, "b": 9.371, "c": 11.899, "beta": 106.03}, "sites": [["Cu", "4i", 0.044, 0, 0.9129], ["Cu", "8j", 0.1852, 0.1977, 0.9002], ["C", "4i", 0.2983, 0, 0.1282], ["C", "4i", 0.3387, 0, 0.366], ["C", "4i", 0.3579, 0, 0.4935], ["C", "4i", 0.3973, 0, 0.7376], ["C", "8j", 0.1122, 0.3719, 0.3232], ["C", "8j", 0.1315, 0.3716, 0.4437], ["C", "8j", 0.1691, 0.3747, 0.6989], ["N", "8j", 0.1887, 0.3736, 0.8152], ["H", "4i", 0.4132, 0, 0.8318], ["H", "8j", 0.1024, 0.2713, 0.2765], ["H", "8j", 0.1366, 0.2695, 0.4876], ["H", "8j", 0.1584, 0.2701, 0.6586], ["S", "4i", 0.2686, 0, 0.9773], ["I", "4g", 0, 0.2387, 0], ["I", "4i", 0.0434, 0, 0.6973]], "relaxed_in": "r²SCAN+rVV10", "starting_structure": "a measured one from the Crystallography Open Database"}, "values": {"band_gap_eV": 2.42, "gap_type": "indirect", "valence_top_at": "zone-boundary point k = (0.5, 0.5, 0)", "conduction_bottom_at": "near k = (0, 0.17, 0)", "least_direct_gap_eV": 2.52, "least_direct_gap_at": "near k = (0.35, 0.4, 0.13)", "band_gap_with_spin_orbit_eV": 2.37, "least_direct_gap_with_spin_orbit_eV": 2.47}, "ground_state": {"method": "r²SCAN+rVV10", "program": "dft", "energy_above_hull_meV_per_atom": 227, "band_gap_eV": 1.52, "band_gap_with_spin_orbit_eV": 1.49, "magnetic_order": "none"}, "run_times": {"this_property": ["HSE06 single point with band energies (50 atoms, 16 k-points, bands at 5 k-points): 68 s on 32 vCPUs (Intel Xeon).", "HSE06 single point with band energies (50 atoms, 9 k-points, bands at 3 k-points): 38 s on 16 vCPUs (AMD EPYC).", "HSE06+SOC single point with band energies (50 atoms, 9 k-points, bands at 3 k-points): 3.5 min on 32 vCPUs (AMD EPYC).", "Together these used 2.6 vCPU-hours."]}}